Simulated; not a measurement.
{"material": "amorphous Ti₃₀Ga₂₉Ge₂₁Si₂₀ oxide", "nominal_atomic_percent": {"Ga": 10.16, "Ge": 7.36, "O": 64.97, "Si": 7.01, "Ti": 10.51}, "how_its_cells_were_made": "The learned potential PET-MAD-S 1.6 cooled 6 melts of about 99 atoms (starting temperature 3400 to 3700 K) at 75 to 82 K/ps, with its pressure corrected to DFT's, to 45% of their starting temperature, and then to 300 K in a few ps. VASP, in r²SCAN+rVV10 without spin, then relaxed each glass's atoms and volume at 0 K. Springs kept the hot anions from pairing. So fast a quench leaves more disorder than a real glass has, and the composition may really crystallise or unmix.", "cell": "Number 6 of 6. One cell's values scatter about the glass's.", "atoms_in_the_cell": {"Ga": 10, "Ge": 8, "O": 65, "Si": 7, "Ti": 10}, "structure": {"method": "A learned potential's quench, last relaxed in r²SCAN+rVV10 by our DFT code.", "cubic_cell_side_angstrom": 10.909, "positions_angstrom": {"Ga": [[9.32, 10.83, 6.09], [8.79, 3.64, 8.48], [4.7, 1.63, 3.76], [6.38, 4.73, 10.0], [9.23, 7.5, 0.49], [0.1, 5.75, 7.74], [1.93, 8.61, 3.39], [8.34, 4.61, 5.84], [6.66, 1.83, 6.53], [4.78, 4.12, 5.66]], "Ge": [[2.46, 5.26, 3.49], [6.08, 0.5, 1.4], [8.17, 6.89, 8.06], [6.83, 9.83, 7.99], [9.75, 9.41, 3.16], [2.59, 0.87, 7.4], [10.62, 1.18, 8.65], [10.05, 9.06, 8.52]], "O": [[1.9, 5.73, 7.39], [8.57, 9.73, 7.55], [6.62, 4.58, 0.88], [4.47, 10.68, 1.11], [2.8, 10.05, 7.53], [9.63, 2.69, 2.62], [6.88, 10.19, 2.44], [8.97, 8.09, 9.64], [5.07, 8.2, 1.69], [9.94, 2.57, 9.41], [3.26, 4.36, 2.28], [10.02, 1.3, 6.99], [4.72, 4.04, 9.48], [3.63, 8.67, 10.38], [2.46, 8.79, 1.55], [1.49, 1.36, 8.67], [2.86, 1.84, 3.41], [2.63, 6.96, 3.9], [7.33, 7.14, 0.64], [2.32, 10.21, 4.12], [6.73, 8.38, 4.18], [8.77, 8.42, 2.09], [10.3, 10.55, 9.48], [5.18, 1.64, 10.19], [0.79, 4.71, 3.46], [8.93, 9.73, 4.68], [0.96, 4.15, 0.8], [9.76, 10.9, 2.24], [0.87, 1.57, 1.65], [0.3, 1.08, 4.1], [2.31, 4.02, 9.35], [9.03, 4.81, 4.19], [1.11, 8.41, 8.86], [0.12, 9.67, 7.01], [3.97, 1.78, 7.9], [4.36, 5.03, 7.19], [4.84, 7.01, 5.53], [5.73, 9.72, 9.34], [7.66, 0.79, 5.42], [7.74, 6.37, 6.31], [9.78, 4.55, 7.09], [6.91, 0.88, 8.23], [7.9, 5.4, 8.99], [6.3, 4.76, 4.91], [7.3, 3.05, 9.59], [9.88, 7.3, 7.55], [5.07, 10.83, 4.23], [7.56, 3.35, 6.95], [0.16, 7.72, 0.48], [6.86, 6.35, 2.95], [6.05, 9.87, 6.44], [6.73, 7.89, 8.13], [5.16, 2.35, 5.47], [3.0, 2.18, 0.34], [9.09, 5.59, 1.52], [2.17, 1.36, 5.82], [5.76, 1.94, 2.32], [2.25, 6.22, 10.41], [3.71, 7.36, 7.97], [7.28, 0.67, 0.1], [0.16, 8.37, 3.43], [1.94, 8.02, 6.13], [3.15, 4.81, 5.06], [10.84, 5.35, 9.53], [5.18, 6.32, 9.75]], "Si": [[6.71, 1.55, 9.76], [3.98, 9.16, 1.0], [1.24, 4.84, 10.3], [7.42, 5.75, 1.55], [1.91, 0.82, 4.33], [1.59, 9.01, 7.34], [10.54, 1.34, 2.62]], "Ti": [[3.59, 5.45, 8.74], [3.11, 6.59, 6.12], [3.7, 2.52, 9.59], [4.97, 7.99, 9.11], [6.8, 8.31, 2.29], [10.01, 4.46, 2.8], [1.71, 7.95, 10.67], [6.62, 10.21, 4.72], [2.17, 2.88, 1.65], [6.44, 6.61, 4.92]]}}, "density": {"method": "The volume that VASP's r²SCAN+rVV10 gave after the learned potential's quench.", "known_error": "It was 4% from the measured density (root mean square) in 45 oxide glasses and dense films.", "g_per_cm3": 3.83}, "thermal_conductivity": {"method": "Calculated by the harmonic theory of Allen and Feldman, in r²SCAN+rVV10 without spin, by our plane-wave PAW DFT code. That relaxed the cell's atoms again at its volume, to 0.003 eV/Å, and found its force constants by perturbation theory, at 500 eV and Γ. They were interpolated to 4×4×4 wavevectors, with the long-ranged forces of the Born charges. A mode's diffusivity sums its couplings to the others by the heat flux, and we gave that sum's delta function a Gaussian's standard deviation of 1.3 meV, which is four spacings of the lower half of the modes. The modes have Bose–Einstein statistics, and the structure is frozen at every temperature. Anharmonicity, the long free paths of sound waves, any electrons' heat and a film's interfaces are left out.", "known_error": "It usually reads low, and it failed its check on films. For about 55 bulk oxide glasses at room temperature, it gave a median 0.8 of the measured value, and 0.65 to 1.1 for eight in ten. About a quarter of those were measured as diffusivities, which we multiplied by our own heat capacities. For 19 oxide and nitride films the median was 0.8 too, but that range was 0.5 to 1.6, and it predicted the changes between one laboratory's films no better than assuming none. In–Zn and In–Ga–Zn oxides read 0.45 to 0.75, and no oxide of Hf or Zr could be checked. Other temperatures are nearly unchecked, and the cold values can be much lower still, as Si₃N₄'s was at 100 K.", "at_300_k_w_per_m_k": 0.746, "along_x_y_and_z_at_300_k_w_per_m_k": [0.747, 0.781, 0.711], "by_temperature_w_per_m_k": {"100 K": 0.402, "150 K": 0.539, "200 K": 0.632, "250 K": 0.698, "300 K": 0.746, "400 K": 0.811, "500 K": 0.849, "600 K": 0.873}}, "dielectric_response": {"method": "Perturbation theory in r²SCAN+rVV10 by our DFT code, on a shifted 2×2×2 mesh, with the ions' part from the harmonic modes at Γ. One soft mode can dominate that part in a cell.", "known_error": "These weren't themselves checked against measurements. In 356 oxide cells both constants were a median 2% above those of a method in VASP, whose static constant erred by about 25% against measured oxides. That one was 1.6 to 1.8 times too high for five of nine films with much La or Zr, and only 0.4 to 0.6 of the four highest measured constants, those of Nb₂O₅, SrTa₂O₆, LaLuO₃ and a bismuth borate.", "electronic_dielectric_constant": 3.41, "static_dielectric_constant": 10.7, "mean_born_charges_e": {"Ga": 3.09, "Ge": 3.57, "O": -1.96, "Si": 3.47, "Ti": 4.35}}, "run_times": ["r²SCAN+rVV10 relaxation, perturbation theory with a field and Allen–Feldman sums in our DFT code (100 atoms): 514 s on 16 vCPUs (AMD EPYC)."]}